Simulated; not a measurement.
{"series": "on several surfaces: InCl₃ monomer binds at X–H and loses Cl as HCl", "what_changes": "the surface", "about": "These values are gathered from the members' own records, and the series may have further members that aren't given here. A pair of members is compared in the methods that have both. The methods disagree on it if two put it in opposite orders, each by more than any stated margin, and it's otherwise too close to tell if one is within that margin. Signs are counted likewise. A percentage is null where the mean size is within the margin. Agreement between methods doesn't show that they're right.", "quantities": [{"quantity": "the barrier from the lowest earlier minimum on the surface to the saddle, in eV", "methods_and_checks": ["Plane-wave PAW DFT on slabs in the DFT code, with no zero-point terms. A learned potential proposed the structures, r²SCAN+rVV10 converged them, and any other method is a single point on those. This sort of step missed our check against measurements. Against 4 measured apparent activation energies, of silanes with silica's OH and of water with Al–CH₃, with zero-point terms added, r²SCAN+rVV10 was off by 0.27 eV on average (31% of their mean size), and too low in 2. On the same structures the error was 0.26 eV (30%) in HSE06-D3(BJ), 0.28 eV (33%) in rev-vdW-DF2, 0.48 eV (56%) in RPBE. Of 5 differences over 0.3 eV between those cases, r²SCAN+rVV10 had the right sign in 3, and was off by 0.45 eV (55%) on average. One reference was measured in supercritical CO₂, and one is our slope through two measured rates. No barrier of a metal precursor, or on a nitride, was checked. As a rough test of energies, one molecule's ligand exchanges in r²SCAN+rVV10 released this share of a whole cycle's measured heat, which includes the film's condensation: 72% for Al₂O₃. RPBE has no dispersion term, so can put a state that dispersion binds, as it does a large adsorbed molecule, far too high. The methods' agreement is therefore also counted without it."], "members": [{"member": "hydroxylated bixbyite In₂O₃(111), with 3.4 bridging OH per nm²", "note": "Its own record lists a doubt. Its saddle is very loose, or another motion's.", "r²SCAN+rVV10": 1.76, "HSE06-D3(BJ)": 1.74, "rev-vdW-DF2": 1.56, "RPBE": 1.41, "ωB97M-V": 1.79}, {"member": "hydroxylated rutile SnO₂(110), with 4.7 terminal OH and 4.7 bridging OH per nm²", "note": "Its own record lists a doubt.", "r²SCAN+rVV10": 1.08, "HSE06-D3(BJ)": 1.17, "rev-vdW-DF2": 0.93, "RPBE": 1.0, "ωB97M-V": 1.21}, {"member": "hydroxylated β-Ga₂O₃(010), with 5.8 terminal OH and 5.8 bridging OH per nm²", "note": "The path rises with no saddle."}], "agreement": {"margin": 0.03, "all methods but RPBE": {"on_each_member's_sign": {"agree": 2, "disagree": 0}, "on_each_pair's_order": {"agree": 1, "disagree": 0}}, "all methods": {"on_each_member's_sign": {"agree": 2, "disagree": 0}, "on_each_pair's_order": {"agree": 1, "disagree": 0}}, "HSE06-D3(BJ) against r²SCAN+rVV10": {"on_each_member's_sign": {"agree": 2, "disagree": 0}, "on_each_pair's_order": {"agree": 1, "disagree": 0}, "mean_difference": 0.035, "mean_absolute_difference_as_percent_of_the_mean_size": 3.9, "mean_absolute_difference_in_changes_between_members_as_percent_of_their_mean_size": 16.2}, "rev-vdW-DF2 against r²SCAN+rVV10": {"on_each_member's_sign": {"agree": 2, "disagree": 0}, "on_each_pair's_order": {"agree": 1, "disagree": 0}, "mean_difference": -0.175, "mean_absolute_difference_as_percent_of_the_mean_size": 12.3, "mean_absolute_difference_in_changes_between_members_as_percent_of_their_mean_size": 7.4}, "ωB97M-V against r²SCAN+rVV10": {"on_each_member's_sign": {"agree": 2, "disagree": 0}, "on_each_pair's_order": {"agree": 1, "disagree": 0}, "mean_difference": 0.08, "mean_absolute_difference_as_percent_of_the_mean_size": 5.6, "mean_absolute_difference_in_changes_between_members_as_percent_of_their_mean_size": 14.7}, "RPBE against r²SCAN+rVV10": {"on_each_member's_sign": {"agree": 2, "disagree": 0}, "on_each_pair's_order": {"agree": 1, "disagree": 0}, "mean_difference": -0.215, "mean_absolute_difference_as_percent_of_the_mean_size": 15.1, "mean_absolute_difference_in_changes_between_members_as_percent_of_their_mean_size": 39.7}}}, {"quantity": "the largest rise on the whole way from the reactants to the products, any desorption included, in eV", "methods_and_checks": ["Plane-wave PAW DFT on slabs in the DFT code, with no zero-point terms. A learned potential proposed the structures, r²SCAN+rVV10 converged them, and any other method is a single point on those. This sort of step missed our check against measurements. Against 4 measured apparent activation energies, of silanes with silica's OH and of water with Al–CH₃, with zero-point terms added, r²SCAN+rVV10 was off by 0.27 eV on average (31% of their mean size), and too low in 2. On the same structures the error was 0.26 eV (30%) in HSE06-D3(BJ), 0.28 eV (33%) in rev-vdW-DF2, 0.48 eV (56%) in RPBE. Of 5 differences over 0.3 eV between those cases, r²SCAN+rVV10 had the right sign in 3, and was off by 0.45 eV (55%) on average. One reference was measured in supercritical CO₂, and one is our slope through two measured rates. No barrier of a metal precursor, or on a nitride, was checked. As a rough test of energies, one molecule's ligand exchanges in r²SCAN+rVV10 released this share of a whole cycle's measured heat, which includes the film's condensation: 72% for Al₂O₃. RPBE has no dispersion term, so can put a state that dispersion binds, as it does a large adsorbed molecule, far too high. The methods' agreement is therefore also counted without it."], "members": [{"member": "hydroxylated bixbyite In₂O₃(111), with 3.4 bridging OH per nm²", "note": "Its own record lists a doubt.", "r²SCAN+rVV10": 2.26, "HSE06-D3(BJ)": 2.24, "rev-vdW-DF2": 1.98, "RPBE": 1.47, "ωB97M-V": 2.26}, {"member": "hydroxylated rutile SnO₂(110), with 4.7 terminal OH and 4.7 bridging OH per nm²", "note": "Its own record lists a doubt.", "r²SCAN+rVV10": 1.3, "HSE06-D3(BJ)": 1.31, "rev-vdW-DF2": 1.11, "RPBE": 1.0, "ωB97M-V": 1.23}, {"member": "hydroxylated β-Ga₂O₃(010), with 5.8 terminal OH and 5.8 bridging OH per nm²", "note": "No saddle was found. Its own record lists a doubt. Its largest rise ends at a product far above its lowest.", "r²SCAN+rVV10": 2.81, "HSE06-D3(BJ)": 2.68, "rev-vdW-DF2": 2.39, "RPBE": 1.35, "ωB97M-V": 2.73}], "agreement": {"margin": 0.03, "all methods but RPBE": {"on_each_member's_sign": {"agree": 3, "disagree": 0}, "on_each_pair's_order": {"agree": 3, "disagree": 0}}, "all methods": {"on_each_member's_sign": {"agree": 3, "disagree": 0}, "on_each_pair's_order": {"agree": 2, "disagree": 1}}, "HSE06-D3(BJ) against r²SCAN+rVV10": {"on_each_member's_sign": {"agree": 3, "disagree": 0}, "on_each_pair's_order": {"agree": 3, "disagree": 0}, "mean_difference": -0.0467, "mean_absolute_difference_as_percent_of_the_mean_size": 2.5, "mean_absolute_difference_in_changes_between_members_as_percent_of_their_mean_size": 9.3}, "rev-vdW-DF2 against r²SCAN+rVV10": {"on_each_member's_sign": {"agree": 3, "disagree": 0}, "on_each_pair's_order": {"agree": 3, "disagree": 0}, "mean_difference": -0.297, "mean_absolute_difference_as_percent_of_the_mean_size": 14.0, "mean_absolute_difference_in_changes_between_members_as_percent_of_their_mean_size": 15.2}, "ωB97M-V against r²SCAN+rVV10": {"on_each_member's_sign": {"agree": 3, "disagree": 0}, "on_each_pair's_order": {"agree": 3, "disagree": 0}, "mean_difference": -0.05, "mean_absolute_difference_as_percent_of_the_mean_size": 2.4, "mean_absolute_difference_in_changes_between_members_as_percent_of_their_mean_size": 5.3}, "RPBE against r²SCAN+rVV10": {"on_each_member's_sign": {"agree": 3, "disagree": 0}, "on_each_pair's_order": {"agree": 2, "disagree": 1}, "mean_difference": -0.85, "mean_absolute_difference_as_percent_of_the_mean_size": 40.0, "mean_absolute_difference_in_changes_between_members_as_percent_of_their_mean_size": 76.8}}}, {"quantity": "the saddle's energy from the gas, in eV", "methods_and_checks": ["Plane-wave PAW DFT on slabs in the DFT code, with no zero-point terms. A learned potential proposed the structures, r²SCAN+rVV10 converged them, and any other method is a single point on those. This sort of step missed our check against measurements. Against 4 measured apparent activation energies, of silanes with silica's OH and of water with Al–CH₃, with zero-point terms added, r²SCAN+rVV10 was off by 0.27 eV on average (31% of their mean size), and too low in 2. On the same structures the error was 0.26 eV (30%) in HSE06-D3(BJ), 0.28 eV (33%) in rev-vdW-DF2, 0.48 eV (56%) in RPBE. Of 5 differences over 0.3 eV between those cases, r²SCAN+rVV10 had the right sign in 3, and was off by 0.45 eV (55%) on average. One reference was measured in supercritical CO₂, and one is our slope through two measured rates. No barrier of a metal precursor, or on a nitride, was checked. As a rough test of energies, one molecule's ligand exchanges in r²SCAN+rVV10 released this share of a whole cycle's measured heat, which includes the film's condensation: 72% for Al₂O₃. RPBE has no dispersion term, so can put a state that dispersion binds, as it does a large adsorbed molecule, far too high. The methods' agreement is therefore also counted without it."], "members": [{"member": "hydroxylated bixbyite In₂O₃(111), with 3.4 bridging OH per nm²", "note": "Its own record lists a doubt. Its saddle is very loose, or another motion's.", "r²SCAN+rVV10": -1.06, "HSE06-D3(BJ)": -1.07, "rev-vdW-DF2": -0.7, "RPBE": 0.44, "ωB97M-V": -0.95}, {"member": "hydroxylated rutile SnO₂(110), with 4.7 terminal OH and 4.7 bridging OH per nm²", "note": "Its own record lists a doubt.", "r²SCAN+rVV10": -0.77, "HSE06-D3(BJ)": -0.77, "rev-vdW-DF2": -0.43, "RPBE": 0.56, "ωB97M-V": -0.65}, {"member": "hydroxylated β-Ga₂O₃(010), with 5.8 terminal OH and 5.8 bridging OH per nm²", "note": "The path rises with no saddle."}], "agreement": {"margin": 0.03, "all methods but RPBE": {"on_each_member's_sign": {"agree": 2, "disagree": 0}, "on_each_pair's_order": {"agree": 1, "disagree": 0}}, "all methods": {"on_each_member's_sign": {"agree": 0, "disagree": 2}, "on_each_pair's_order": {"agree": 1, "disagree": 0}}, "HSE06-D3(BJ) against r²SCAN+rVV10": {"on_each_member's_sign": {"agree": 2, "disagree": 0}, "on_each_pair's_order": {"agree": 1, "disagree": 0}, "mean_difference": -0.005, "mean_absolute_difference_as_percent_of_the_mean_size": 0.5, "mean_absolute_difference_in_changes_between_members_as_percent_of_their_mean_size": 3.4}, "rev-vdW-DF2 against r²SCAN+rVV10": {"on_each_member's_sign": {"agree": 2, "disagree": 0}, "on_each_pair's_order": {"agree": 1, "disagree": 0}, "mean_difference": 0.35, "mean_absolute_difference_as_percent_of_the_mean_size": 38.3, "mean_absolute_difference_in_changes_between_members_as_percent_of_their_mean_size": 6.9}, "ωB97M-V against r²SCAN+rVV10": {"on_each_member's_sign": {"agree": 2, "disagree": 0}, "on_each_pair's_order": {"agree": 1, "disagree": 0}, "mean_difference": 0.115, "mean_absolute_difference_as_percent_of_the_mean_size": 12.6, "mean_absolute_difference_in_changes_between_members_as_percent_of_their_mean_size": 3.4}, "RPBE against r²SCAN+rVV10": {"on_each_member's_sign": {"agree": 0, "disagree": 2}, "on_each_pair's_order": {"agree": 1, "disagree": 0}, "mean_difference": 1.42, "mean_absolute_difference_as_percent_of_the_mean_size": 154.6, "mean_absolute_difference_in_changes_between_members_as_percent_of_their_mean_size": 58.6}}}, {"quantity": "the adsorption energy, in eV", "methods_and_checks": ["Plane-wave PAW DFT on slabs in the DFT code, with no zero-point terms. A learned potential proposed the structures, r²SCAN+rVV10 converged them, and any other method is a single point on those. This sort of step missed our check against measurements. Against 4 measured apparent activation energies, of silanes with silica's OH and of water with Al–CH₃, with zero-point terms added, r²SCAN+rVV10 was off by 0.27 eV on average (31% of their mean size), and too low in 2. On the same structures the error was 0.26 eV (30%) in HSE06-D3(BJ), 0.28 eV (33%) in rev-vdW-DF2, 0.48 eV (56%) in RPBE. Of 5 differences over 0.3 eV between those cases, r²SCAN+rVV10 had the right sign in 3, and was off by 0.45 eV (55%) on average. One reference was measured in supercritical CO₂, and one is our slope through two measured rates. No barrier of a metal precursor, or on a nitride, was checked. As a rough test of energies, one molecule's ligand exchanges in r²SCAN+rVV10 released this share of a whole cycle's measured heat, which includes the film's condensation: 72% for Al₂O₃. RPBE has no dispersion term, so can put a state that dispersion binds, as it does a large adsorbed molecule, far too high. The methods' agreement is therefore also counted without it."], "members": [{"member": "hydroxylated bixbyite In₂O₃(111), with 3.4 bridging OH per nm²", "note": "Its own record lists a doubt.", "r²SCAN+rVV10": -2.83, "HSE06-D3(BJ)": -2.81, "rev-vdW-DF2": -2.26, "RPBE": -0.97, "ωB97M-V": -2.74}, {"member": "hydroxylated rutile SnO₂(110), with 4.7 terminal OH and 4.7 bridging OH per nm²", "note": "Its own record lists a doubt.", "r²SCAN+rVV10": -1.85, "HSE06-D3(BJ)": -1.94, "rev-vdW-DF2": -1.37, "RPBE": -0.43, "ωB97M-V": -1.86}, {"member": "hydroxylated β-Ga₂O₃(010), with 5.8 terminal OH and 5.8 bridging OH per nm²", "note": "Its own record lists a doubt. Its largest rise ends at a product far above its lowest.", "r²SCAN+rVV10": -2.73, "HSE06-D3(BJ)": -2.6, "rev-vdW-DF2": -2.17, "RPBE": -0.62, "ωB97M-V": -2.65}], "agreement": {"margin": 0.03, "all methods but RPBE": {"on_each_member's_sign": {"agree": 3, "disagree": 0}, "on_each_pair's_order": {"agree": 3, "disagree": 0}}, "all methods": {"on_each_member's_sign": {"agree": 3, "disagree": 0}, "on_each_pair's_order": {"agree": 3, "disagree": 0}}, "HSE06-D3(BJ) against r²SCAN+rVV10": {"on_each_member's_sign": {"agree": 3, "disagree": 0}, "on_each_pair's_order": {"agree": 3, "disagree": 0}, "mean_difference": 0.02, "mean_absolute_difference_as_percent_of_the_mean_size": 3.2, "mean_absolute_difference_in_changes_between_members_as_percent_of_their_mean_size": 22.4}, "rev-vdW-DF2 against r²SCAN+rVV10": {"on_each_member's_sign": {"agree": 3, "disagree": 0}, "on_each_pair's_order": {"agree": 3, "disagree": 0}, "mean_difference": 0.537, "mean_absolute_difference_as_percent_of_the_mean_size": 21.7, "mean_absolute_difference_in_changes_between_members_as_percent_of_their_mean_size": 9.2}, "ωB97M-V against r²SCAN+rVV10": {"on_each_member's_sign": {"agree": 3, "disagree": 0}, "on_each_pair's_order": {"agree": 3, "disagree": 0}, "mean_difference": 0.0533, "mean_absolute_difference_as_percent_of_the_mean_size": 2.4, "mean_absolute_difference_in_changes_between_members_as_percent_of_their_mean_size": 10.2}, "RPBE against r²SCAN+rVV10": {"on_each_member's_sign": {"agree": 3, "disagree": 0}, "on_each_pair's_order": {"agree": 3, "disagree": 0}, "mean_difference": 1.8, "mean_absolute_difference_as_percent_of_the_mean_size": 72.7, "mean_absolute_difference_in_changes_between_members_as_percent_of_their_mean_size": 70.4}}}, {"quantity": "the reaction energy, in eV", "methods_and_checks": ["Plane-wave PAW DFT on slabs in the DFT code, with no zero-point terms. A learned potential proposed the structures, r²SCAN+rVV10 converged them, and any other method is a single point on those. This sort of step missed our check against measurements. Against 4 measured apparent activation energies, of silanes with silica's OH and of water with Al–CH₃, with zero-point terms added, r²SCAN+rVV10 was off by 0.27 eV on average (31% of their mean size), and too low in 2. On the same structures the error was 0.26 eV (30%) in HSE06-D3(BJ), 0.28 eV (33%) in rev-vdW-DF2, 0.48 eV (56%) in RPBE. Of 5 differences over 0.3 eV between those cases, r²SCAN+rVV10 had the right sign in 3, and was off by 0.45 eV (55%) on average. One reference was measured in supercritical CO₂, and one is our slope through two measured rates. No barrier of a metal precursor, or on a nitride, was checked. As a rough test of energies, one molecule's ligand exchanges in r²SCAN+rVV10 released this share of a whole cycle's measured heat, which includes the film's condensation: 72% for Al₂O₃. RPBE has no dispersion term, so can put a state that dispersion binds, as it does a large adsorbed molecule, far too high. The methods' agreement is therefore also counted without it."], "members": [{"member": "hydroxylated bixbyite In₂O₃(111), with 3.4 bridging OH per nm²", "note": "Its own record lists a doubt.", "r²SCAN+rVV10": -0.79, "HSE06-D3(BJ)": -0.93, "rev-vdW-DF2": -0.6, "RPBE": -0.09, "ωB97M-V": -0.75}, {"member": "hydroxylated rutile SnO₂(110), with 4.7 terminal OH and 4.7 bridging OH per nm²", "note": "Its own record lists a doubt.", "r²SCAN+rVV10": -0.67, "HSE06-D3(BJ)": -0.72, "rev-vdW-DF2": -0.38, "RPBE": 0.25, "ωB97M-V": -0.75}, {"member": "hydroxylated β-Ga₂O₃(010), with 5.8 terminal OH and 5.8 bridging OH per nm²", "note": "Its own record lists a doubt. Its largest rise ends at a product far above its lowest.", "r²SCAN+rVV10": -1.61, "HSE06-D3(BJ)": -1.56, "rev-vdW-DF2": -1.2, "RPBE": -0.43, "ωB97M-V": -1.59}], "agreement": {"margin": 0.03, "all methods but RPBE": {"on_each_member's_sign": {"agree": 3, "disagree": 0}, "on_each_pair's_order": {"agree": 2, "disagree": 0, "too_close_to_tell": 1}}, "all methods": {"on_each_member's_sign": {"agree": 2, "disagree": 1}, "on_each_pair's_order": {"agree": 2, "disagree": 0, "too_close_to_tell": 1}}, "HSE06-D3(BJ) against r²SCAN+rVV10": {"on_each_member's_sign": {"agree": 3, "disagree": 0}, "on_each_pair's_order": {"agree": 3, "disagree": 0}, "mean_difference": -0.0467, "mean_absolute_difference_as_percent_of_the_mean_size": 7.8, "mean_absolute_difference_in_changes_between_members_as_percent_of_their_mean_size": 20.2}, "rev-vdW-DF2 against r²SCAN+rVV10": {"on_each_member's_sign": {"agree": 3, "disagree": 0}, "on_each_pair's_order": {"agree": 3, "disagree": 0}, "mean_difference": 0.297, "mean_absolute_difference_as_percent_of_the_mean_size": 29.0, "mean_absolute_difference_in_changes_between_members_as_percent_of_their_mean_size": 23.4}, "ωB97M-V against r²SCAN+rVV10": {"on_each_member's_sign": {"agree": 3, "disagree": 0}, "on_each_pair's_order": {"agree": 2, "disagree": 0, "too_close_to_tell": 1}, "mean_difference": -0.00667, "mean_absolute_difference_as_percent_of_the_mean_size": 4.6, "mean_absolute_difference_in_changes_between_members_as_percent_of_their_mean_size": 12.8}, "RPBE against r²SCAN+rVV10": {"on_each_member's_sign": {"agree": 2, "disagree": 1}, "on_each_pair's_order": {"agree": 3, "disagree": 0}, "mean_difference": 0.933, "mean_absolute_difference_as_percent_of_the_mean_size": 91.2, "mean_absolute_difference_in_changes_between_members_as_percent_of_their_mean_size": 51.1}}}]}